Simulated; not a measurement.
{"formula": "Cr3MnNi12", "space_group": "P4/mmm", "property": "magnetic ground state among collinear orders", "method": {"name": "r²SCAN", "program": "dft", "known_error": "On metals of V to Ni other than oxides and halides in our tests, it told rightly whether a magnet has a net moment or is an antiferromagnet in 82 of 96, made strong magnets' net moments 14% too large on average, and gave moments to 13 of 22 that have no magnetic order. Its competing phases and elements may have used any of our builds. Put on one zero, their energies agreed within 0.13 meV per atom in nine of ten, but about one magnetic run in fifty ended in another state."}, "notes": ["The moments are spins alone, and a site's is that within a sphere whose radius is about 0.4 of its atom's shortest bond.", "A label such as Cr1 counts that element's sites, in the structure's order.", "The polarisation is averaged over about 0.1 eV.", "Moments that are too large can reverse the polarisation's sign, as they do in iron.", "r²SCAN puts the magnetic metals Cr, Fe and Co too low in energy beside many of their compounds, so one that has been made can seem unstable, most of all where that element is among its competing phases.", "In our tests r²SCAN made most magnetic metals' net moments too large, a few by over half. A weak moment can be several times too large, and even a large one may not be real."], "caution": "Some of these results are doubtful; see the notes after them.", "values": {"magnetic_order": "ferromagnetic", "kind_of_order_is_decided_in_this_method": true, "net_moment_μB_per_formula_unit": 14.58, "magnetisation_T": 0.96, "site_moments_μB": {"Cr1": 2.58, "Cr2": 2.41, "Mn": 3.57, "Ni1": -0.05, "Ni2": 0.75, "Ni3": 0.29, "Ni5": 0.55}, "spin_polarisation_at_fermi_level_percent": 19, "list_of_orders": [{"order": "parallel spins", "energy_meV_per_magnetic_atom": 0}, {"order": "Cr opposed to Mn (spins opposed in none of the Cr1–Cr2 pairs at 3.52 Å, none of the Cr1–Cr1 pairs at 3.53 Å and all of the Cr2–Mn pairs at 3.55 Å)", "energy_meV_per_magnetic_atom": 17.9}, {"order": "spins opposed in half of the Cr1–Cr2 pairs at 3.52 Å, none of the Cr1–Cr1 pairs at 3.53 Å and half of the Cr2–Mn pairs at 3.55 Å", "energy_meV_per_magnetic_atom": 19.6}, {"order": "spins opposed in all of the Cr1–Cr2 pairs at 3.52 Å, none of the Cr1–Cr1 pairs at 3.53 Å and none of the Cr2–Mn pairs at 3.55 Å", "energy_meV_per_magnetic_atom": 39}]}, "structure": {"cell": {"a": 3.531, "c": 14.139}, "sites": [["Cr", "1a", 0, 0, 0], ["Cr", "2g", 0, 0, 0.2491], ["Mn", "1b", 0, 0, 0.5], ["Ni", "1c", 0.5, 0.5, 0], ["Ni", "1d", 0.5, 0.5, 0.5], ["Ni", "2h", 0.5, 0.5, 0.2488], ["Ni", "4i", 0, 0.5, 0.1251], ["Ni", "4i", 0, 0.5, 0.3737]], "relaxed_in": "r²SCAN", "starting_structure": "a calculated one from the Alexandria database"}, "ground_state": {"method": "r²SCAN", "program": "dft", "energy_above_hull_meV_per_atom": 23}, "notes_on_the_results": {"notes": ["By their coarse meshes of k-points, the list's energies can be several meV off.", "This is the lowest state found from 14 collinear starts. The list's distances and energies, per magnetic atom, are from rougher runs with fewer k-points, on the structure relaxed from parallel spins. With the two compared states relaxed and with the full k-points, the best other state lies 17.9 meV per magnetic atom higher. The list leaves out further states, from +40 up. The atoms that count as magnetic here are all of the Cr, all of the Mn and 5/12 of the Ni."]}}